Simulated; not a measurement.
{"formula": "Y2Cu3Zn", "space_group": "Cm", "property": "electric field gradients and quadrupole couplings", "method": {"name": "r²SCAN", "program": "dft", "known_error": "In our tests on 74 crystals, 83 quadrupole couplings of various elements lay typically 10% from the measured ones, and within 25% four times in five, though small ones can be far off."}, "notes": ["The gradients are for atoms at rest. Vzz is the tensor's principal value of largest size. A coupling is the size of eQVzz/h, for the isotope's tabulated quadrupole moment Q (Stone, IAEA, INDC(NDS)-0833, 2021). A site's number counts its element's sites in the structure's order."], "caution": "Some of these results are doubtful; see the notes after them.", "values": {"sites": {"Y1": {"Vzz_1e21_V_per_m2": 1.34, "asymmetry": 0.11}, "Y2": {"Vzz_1e21_V_per_m2": 1.55, "asymmetry": 0.13}, "Cu1": {"Vzz_1e21_V_per_m2": 2.09, "asymmetry": 0.21, "Vzz_axis": "along c (towards a neighbouring Cu)", "isotope": "63Cu", "quadrupole_coupling_size_MHz": 11.1, "highest_NQR_line_MHz": 5.59}, "Cu2": {"Vzz_1e21_V_per_m2": 5.17, "asymmetry": 0.02, "Vzz_axis": "at 76° to its shortest bond (to Zn)", "isotope": "63Cu", "quadrupole_coupling_size_MHz": 27.5, "highest_NQR_line_MHz": 13.7}, "Cu3": {"Vzz_1e21_V_per_m2": 5.1, "asymmetry": 0.12, "Vzz_axis": "at 75° to its shortest bond (to Cu)", "isotope": "63Cu", "quadrupole_coupling_size_MHz": 27.1, "highest_NQR_line_MHz": 13.6}, "Zn": {"Vzz_1e21_V_per_m2": 3.3, "asymmetry": 0.31, "isotope": "67Zn", "quadrupole_coupling_size_MHz": 9.72, "highest_NQR_line_MHz": 2.86}}}, "structure": {"cell": {"a": 9.697, "b": 4.311, "c": 6.885, "beta": 131.18}, "sites": [["Y", "2a", 0, 0, 0], ["Y", "2a", 0.0959, 0, 0.5932], ["Cu", "2a", 0.3786, 0, 0.1857], ["Cu", "2a", 0.3875, 0, 0.5813], ["Cu", "2a", 0.7078, 0, 0.0087], ["Zn", "2a", 0.7166, 0, 0.4031]], "relaxed_in": "r²SCAN", "starting_structure": "a calculated one from the Alexandria database"}, "ground_state": {"method": "r²SCAN", "program": "dft", "energy_above_hull_meV_per_atom": 6, "magnetic_order": "none"}, "notes_on_the_results": {"notes": ["By Löwdin's projections, Cu1's d orbitals hold 9.74 electrons, and dxy + dx²−y² − (dxz + dyz)/2 − dz² is 0.00, with z along the axis of Vzz; Cu2's d orbitals hold 9.73 electrons, and dxy + dx²−y² − (dxz + dyz)/2 − dz² is +0.01, with z along the axis of Vzz; Cu3's d orbitals hold 9.73 electrons, and dxy + dx²−y² − (dxz + dyz)/2 − dz² is +0.01, with z along the axis of Vzz. These counts move charge from anions to cations, so they compare only between sites with like neighbours, and to about 0.03 electron. A positive imbalance makes Vzz more positive, but uneven p orbitals, which aren't counted, often outweigh it.", "At Y1, Y2 and Zn, a coarser mesh of k-points may change the gradient by up to a quarter, or by 0.04 × 10²¹ V/m² where it is small."]}, "run_times": {"this_property": ["r²SCAN single point with electric field gradients, 2 runs (6 atoms): 39 s (1,920 k-points) and 74 s (4,000 k-points) on 16 vCPUs (AMD EPYC).", "r²SCAN single point (6 atoms, 864 k-points): 71 s on 4 vCPUs (AMD EPYC).", "Together these used 35 vCPU-minutes."]}}